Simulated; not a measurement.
{"formula": "WMoTe4", "space_group": "P-6m2", "property": "phonon spectrum", "method": {"name": "harmonic phonons by finite displacements in r²SCAN+rVV10", "program": "The DFT code for the forces and phonopy 4.13 for the interpolation, with our own scripts for the force constants and sums", "known_error": "In our tests of r²SCAN on insulators without moments, the highest optical frequency at Γ, without any longitudinal shift, was typically 1.3% from the measured one (91 crystals) and the entropy at 298 K 1.2% (62), with nine in ten within about 6 and 4%, but one soft polar mode was 30% too low."}, "notes": ["The force constants are from frozen waves at 4 distinct wavevectors, on a superlattice that is at least 7 Å across.", "The LO–TO splitting is from Born charges and ε∞ found by perturbation theory with r²SCAN.", "The optical frequencies at Γ are without the shift of the longitudinal modes.", "The sums over the modes are given whether or not the crystal survives to each temperature, and leave out anharmonicity and thermal expansion.", "An instability between the calculated wavevectors could be missed, as could a weak one to a uniform strain.", "The Debye temperature is that of a Debye spectrum with the same mean frequency, and can lie far from the usual one, which rests on the sound waves.", "The dispersion's lines are in the reciprocal axes of the conventional cell, and run from Γ up to the wave that doubles the primitive cell. A point with * is interpolated, which is least sure for the lowest branches, and can make a real mode imaginary. At ζ = 0 the longitudinal modes have their shift for that direction. On a superlattice under 10 Å across, a low mode with * can be off by half or more, as one was in our test of HfVGe.", "The values leave out spin–orbit coupling.", "The remaining notes are on the crystal's structure and ground state.", "Without spin–orbit coupling, a narrow gap in r²SCAN+rVV10 of a compound of Sb, Te, Hg or Tl can be too wide as well as too narrow.", "With spin–orbit coupling a gap in r²SCAN+rVV10 is usually too narrow, so it needn't be nearer the real one than the gap without."], "caution": "Some of these results are doubtful; see the notes after them.", "structure": {"cell": {"a": 3.54, "c": 14.195}, "sites": [["W", "1a", 0, 0, 0], ["Mo", "1d", "1/3", "2/3", 0.5], ["Te", "2g", 0, 0, 0.3736], ["Te", "2h", "1/3", "2/3", 0.1267]], "relaxed_in": "r²SCAN+rVV10", "starting_structure": "a calculated one from the Alexandria database"}, "values": {"has_imaginary_modes": false, "highest_frequency_cm-1": 293, "optical_frequencies_at_gamma_cm-1": [23, 23, 34, 119, 119, 124, 124, 176, 182, 199, 199, 238, 238, 245, 292], "highest_longitudinal_frequency_at_gamma_cm-1": 293, "frequencies_at_zone_boundary_cm-1": {"A": [15, 15, 17, 17, 23, 26, 119, 119, 124, 124, 176, 182, 199, 199, 238, 238, 246, 293], "M": [72, 80, 81, 99, 107, 109, 133, 140, 151, 159, 166, 173, 196, 208, 213, 234, 241, 256], "L": [73, 79, 81, 101, 107, 107, 133, 139, 152, 158, 166, 173, 196, 208, 213, 234, 241, 256]}, "dispersion_cm-1": {"(ζ, 0, 0)": {"ζ = 0": [0, 0, 0, 23, 23, 34, 119, 119, 124, 124, 176, 182, 199, 202, 238, 244, 245, 292], "ζ = 1/8*": [27, 33, 36, 43, 44, 52, 121, 126, 128, 133, 171, 175, 199, 207, 238, 240, 247, 286], "ζ = 1/4*": [51, 57, 63, 68, 73, 88, 126, 132, 143, 149, 162, 166, 198, 211, 228, 237, 247, 273], "ζ = 3/8*": [67, 74, 82, 87, 96, 105, 131, 137, 150, 158, 161, 168, 196, 210, 217, 235, 244, 261], "ζ = 1/2": [72, 80, 81, 99, 107, 109, 133, 140, 151, 159, 166, 173, 196, 208, 213, 234, 241, 256]}, "(ζ, ζ, 0)": {"ζ = 0": [0, 0, 0, 23, 23, 34, 119, 119, 124, 124, 176, 182, 199, 202, 238, 244, 245, 292], "ζ = 1/6*": [62, 70, 70, 76, 76, 92, 131, 137, 144, 152, 160, 164, 196, 212, 224, 236, 247, 269], "ζ = 1/4*": [79, 89, 93, 100, 101, 102, 142, 147, 149, 155, 157, 163, 194, 212, 212, 232, 244, 256], "ζ = 1/3*": [79, 99, 102, 103, 109, 119, 145, 148, 151, 151, 155, 158, 194, 209, 211, 230, 243, 252], "ζ = 1/2": [72, 80, 81, 99, 107, 109, 133, 140, 151, 159, 166, 173, 196, 208, 213, 234, 241, 256]}, "(0, 0, ζ)": {"ζ = 0": [0, 0, 0, 23, 23, 34, 119, 119, 124, 124, 176, 182, 199, 199, 238, 238, 246, 293], "ζ = 1/8*": [4, 4, 7, 22, 22, 34, 119, 119, 124, 124, 176, 182, 199, 199, 238, 238, 246, 293], "ζ = 1/4*": [8, 8, 13, 21, 21, 32, 119, 119, 124, 124, 176, 182, 199, 199, 238, 238, 246, 293], "ζ = 3/8*": [12, 12, 19, 19, 19, 29, 119, 119, 124, 124, 176, 182, 199, 199, 238, 238, 246, 293], "ζ = 1/2": [15, 15, 17, 17, 23, 26, 119, 119, 124, 124, 176, 182, 199, 199, 238, 238, 246, 293]}}, "density_of_states": {"bin_width_cm-1": 20, "percent_of_modes": [0, 2, 4, 10, 11, 6, 9, 15, 9, 6, 9, 7, 8, 2, 1]}, "mean_frequency_cm-1": 152, "mean_frequency_by_element_cm-1": {"W": 147, "Mo": 206, "Te": 140}, "debye_temperature_of_the_mean_frequency_K": 292, "widest_gap_cm-1": 12, "branch_groups": [{"branches": 12, "range_cm-1": [0, 182], "kinetic_energy_percent": {"Te": 82, "W": 12}}, {"branches": 6, "range_cm-1": [194, 293], "kinetic_energy_percent": {"Mo": 37, "Te": 36, "W": 26}}], "zero_point_energy_meV_per_atom": 28.3, "vibrational_free_energy_meV_per_atom": {"50 K": 28, "100 K": 23, "200 K": 2, "298 K": -30, "600 K": -172, "1000 K": -421}, "vibrational_entropy_J_per_K_mol_atoms": {"50 K": 4.3, "100 K": 13.0, "200 K": 26.8, "298 K": 36.0, "600 K": 53.0, "1000 K": 65.6}, "isochoric_heat_capacity_J_per_K_mol_atoms": {"50 K": 8.2, "100 K": 16.8, "200 K": 22.3, "298 K": 23.7, "600 K": 24.6, "1000 K": 24.8}, "isochoric_specific_heat_at_298_K_J_per_g_K": 0.18, "mean_on_site_force_constant_N_per_m": {"W": 284, "Mo": 271, "Te": 169}, "rms_displacement_along_one_axis_at_298_K_Å": {"W": 0.076, "Mo": 0.075, "Te": 0.08}, "rms_displacement_along_one_axis_at_0_K_Å": {"W": 0.03, "Mo": 0.034, "Te": 0.034}, "rms_displacement_by_axis_at_298_K_Å": {"W": {"c": 0.069, "perpendicular to c": 0.079}, "Mo": {"c": 0.071, "perpendicular to c": 0.077}, "Te": {"c": 0.076, "perpendicular to c": 0.082}}}, "ground_state": {"method": "r²SCAN+rVV10", "program": "dft", "energy_above_hull_meV_per_atom": 15, "magnetic_order": "none"}, "notes_on_the_results": {"notes": ["The zone's boundary is listed only where a wave doubles the cell. The softest mode there has 58% of its kinetic energy on Te and 42% on W, and moves the atoms mostly perpendicular to c.", "The displacements are rough, since they rest on long waves that slide layers, chains or molecules past one another.", "The remaining notes are on the crystal's structure and ground state.", "Another structure of this formula, one from Alexandria in space group Cm, lies 7 meV per atom below the crystal."]}, "run_times": {"this_property": ["r²SCAN+rVV10 single point (6 atoms, 576 k-points): 14 s on 4 vCPUs (Intel Xeon).", "r²SCAN+rVV10 single point, 23 runs: from 10 s (6 atoms, 576 k-points) to 54 s (12 atoms, 288 k-points) on 16 vCPUs, summing to 11 min.", "r²SCAN DFPT permittivity and Born charges with their ground state (6 atoms, 243 k-points, further k-points of its own for the field's response): 12 s on 16 vCPUs (AMD EPYC).", "phonopy, phonon spectrum and thermal properties from given force constants (6 atoms): 1 s on 4 vCPUs (AMD EPYC).", "phonopy, phonon density of states from given force constants (6 atoms): 1 s on 4 vCPUs (AMD EPYC).", "phonopy, phonon dispersion from given force constants (6 atoms): 1 s on 4 vCPUs (AMD EPYC).", "Together these used 3.1 vCPU-hours."]}}